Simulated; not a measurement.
{"formula": "Fe3Al13", "space_group": "R3c", "property": "surface energy and work function", "of": {"face": "(1 1 -2 0)", "terminations": ["2 Al, with Fe at 0.10 Å beneath it as cut", "4 Al, with 2 Al at 1.00 Å beneath it as cut"]}, "method": {"name": "r²SCAN on a slab", "program": "dft", "known_error": "In our r²SCAN tests, work functions were 0.2 eV too low on average and up to 0.7 (37 faces of 16 crystals), and five elements' mean surface energies within 21% of measurement; compounds' are untested."}, "notes": ["The slab has no spin, so any moment that Fe would take up at the face is left out.", "The surface stress is rough: in our test on one face of a metal, it went from 0.8 to 1.9 N/m with the mesh and the thickness.", "The cut breaks 44.1 Al–Al (2.67 to 3.20 Å) and 12.6 Fe–Al (2.44 to 2.49 Å) bonds per nm², for the two new faces together.", "The slab's two sides differ, so its energy and stress are their means, and any pair of numbers is in the order of the terminations.", "The slab is bare and stoichiometric. A learned potential (PET-OMat) chose its cut and starting positions, from which r²SCAN relaxed it, with its middle held. A reconstruction may have been missed, and no other thickness was tried.", "The remaining notes are on the crystal's structure and ground state.", "r²SCAN puts the magnetic metals Cr, Fe and Co too low in energy beside many of their compounds, so one that has been made can seem unstable, most of all where that element is among its competing phases."], "values": {"mean_surface_energy_J_per_m2": 1.62, "work_function_eV": [4.13, 4.46], "mean_tensile_surface_stress_averaged_over_directions_N_per_m": 2.7, "outer_atoms_move_out_from_slab_middle_A": [{"Al": 0.02}, {"Al": {"least": -0.08, "greatest": 0.07}}]}, "structure": {"cell": {"a": 14.385, "c": 7.644}, "sites": [["Fe", "18b", 0.001, 0.1736, 0], ["Al", "6a", 0, 0, 0.4895], ["Al", "18b", 0.0012, 0.3611, 0.497], ["Al", "18b", 0.0317, 0.1818, 0.3317], ["Al", "18b", 0.1668, 0.3348, 0.0833], ["Al", "18b", 0.1743, 0.0292, 0.6693]], "relaxed_in": "r²SCAN", "starting_structure": "a calculated one from the Open Quantum Materials Database", "slab": {"atoms": 64, "thickness_A": 14.4, "surface_cell": {"a": 7.64, "b": 8.69, "gamma": 72.9}}}, "ground_state": {"method": "r²SCAN", "program": "dft", "energy_above_hull_meV_per_atom": 15, "magnetic_order": "none"}, "notes_on_the_results": {"notes": ["Another cut of this face gives 1.51 J/m².", "Another cut of this face gives 1.54 J/m²."]}, "run_times": {"this_property": ["The learned potential PET-OMat, first guess at the structure, which DFT may not use (32 atoms): 13 s on 4 vCPUs (AMD EPYC).", "The learned potential PET-OMat, screening and relaxations of candidate slabs, 4 runs: from 62 s (at most 112 atoms, 1 face) to 4.9 min (at most 200 atoms, 7 faces) on 16 vCPUs, summing to 10 min.", "r²SCAN relaxation in a fixed cell, 6 runs (cell with vacuum): from 72 s (64 atoms, 25 k-points, 8 steps) to 2.9 min (64 atoms, 25 k-points, 5 steps) on 16 vCPUs, summing to 11 min.", "r²SCAN relaxation in a fixed cell (64 atoms, 25 k-points, cell with vacuum, 5 steps): 7 s on one H100 GPU.", "r²SCAN single point, 2 runs: 6 s (64 atoms, 49 k-points, cell with vacuum) and 7 s (32 atoms, 560 k-points) on one H100 GPU.", "r²SCAN single point, 7 runs: from 64 s (32 atoms, 490 k-points) to 4.7 min (64 atoms, 56 k-points, cell with vacuum) on 16 vCPUs, summing to 16 min.", "r²SCAN single point (32 atoms, 504 k-points): 4.3 min on 4 vCPUs (Intel Xeon 6975P-C).", "Together these used 10 vCPU-hours and 20 s of an H100.", "These runs were for 7 cuts of its faces together."]}}